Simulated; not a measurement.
{"material": "amorphous SiO₂/largely crystalline HfO₂ with an oxide layer of 50% B and 50% Ce", "family": "dipole layers between amorphous silica and largely crystalline hafnia", "design": {"dopant": "B", "codopant": "Ce", "share": 50}, "added_cations_1e14_per_cm2": {"B": 3.63, "Ce": 3.63}, "method": "Learned potentials made this structure. NEP89 quenched the two films, and PET-MAD relaxed them, and then, with every mass set to 25 u, melted the middle of the stack at 5000 K, held it at 3200 K for 4.5 ps, cooled it to 1400 K in 9 ps and then to 100 K, and relaxed it. r²SCAN at 500 eV (PAW, Γ point, dipole correction) then relaxed it for up to 12 steps, towards 0.12 eV/Å. Atoms tagged 0 stayed where the potentials put them, and those tagged 2 moved as one body. The undoped stacks' and crystalline oxides' values were calculated beforehand in the DFT code, with the same PAW files. A threshold shift is the vacuum step of a blank, which is the same stack with a layer of HfO₂, less this stack's.", "check_against_measurements": "This method missed its check: for six elements, differences between mean shifts were 0.32 V off, where 0.25 was allowed and predicting no change gives 0.44. That supports a large change's direction, and not its size. The other quantities are unchecked. No measured shift was compared for B. No measured shift was compared for Ce.", "limits": "There is no silicon channel, gate metal or fixed charge, and the layer was put at the interface by hand. The potentials have no explicit long-range electrostatics. PET-MAD's energies favour large dipoles more than r²SCAN's do, so it probably exaggerates differences between layers. The slab's free faces can set its gap. The melt's height is fixed by an assumed volume for each oxide, which the added thickness mostly repeats.", "note": "This is one small glass. Its step scatters from glass to glass by 0.6 to 1.2 V, depending on the layer, so only the mean of many is a prediction. A state's shares are as the DFT code divides it among the atoms, and another division would give other shares.", "zero_of_the_shifts": "The blank only adds HfO₂ to HfO₂, which should shift nothing, yet its vacuum step lies 0.26 ± 0.05 V from that of the stack with no layer, for an unknown cause. So the zero of these shifts is unsure by about that much, and those from the blank were mostly more negative than the measured ones.", "threshold_shift_of_all_cells_V": {"mean": -0.518, "standard_error": 0.064, "cells": 124, "mean_from_the_stack_with_no_layer": -0.257}, "r2SCAN": {"vacuum_step_hafnia_less_silica_eV": -0.91, "slab_gap_eV": 1.131, "highest_filled_state_shares": {"Si": 0.0, "O": 0.95, "Hf": 0.05, "Ce": 0.0, "B": 0.0}, "lowest_empty_state_shares": {"Si": 0.0, "O": 0.03, "Hf": 0.0, "Ce": 0.97, "B": 0.0}, "threshold_shift_V": -1.007, "largest_force_left_eV_per_angstrom": 0.112, "dopants": {"B": {"effective_coordination_number": 2.69, "oxygen_bond_angstrom": 1.339, "share_of_its_oxygens_on_Si": 0.18, "share_of_its_oxygens_on_Hf": 0.64}, "Ce": {"effective_coordination_number": 5.12, "oxygen_bond_angstrom": 2.232, "share_of_its_oxygens_on_Si": 0.62, "share_of_its_oxygens_on_Hf": 0.29}}, "Si_O_Si_bridges": 42, "oxygens_on_one_Si": 12, "O_O_bonds": 0}, "structure_from_the_learned_potentials": {"cell_angstrom": [10.5, 10.5, 29.0], "elements": "Si Si O O Si O Si O O O O O Si O O O Si O O O O Si O O Si O O O O O Si O O O O O O Si O O Si O O O Si O O O O O O Si O Si O O O Si O Si Si O Si Si Si Si Si O Si O Si O O O O Hf O Hf O O Hf O O Hf Hf Hf O Hf Hf O Hf O O O O O O O O Hf Hf O O O Hf Hf O Hf O O O O O Hf O O Hf Hf O O O Hf O O O O O Hf O O O Hf Hf O O O O Hf Hf Hf O O O O O Ce Ce O B O Ce O Ce O O O O O O O O O O B B B", "tags": "1110110010101001010011110011100110001110111001110010000001111010000001102221222211111211211112222121222122122211211222111121112111222122112121211111111111111111111111", "positions_angstrom": [[8.861, 5.317, 12.913], [0.857, 4.95, 11.325], [0.948, 6.536, 11.007], [8.092, 8.083, 7.749], [0.215, 2.789, 9.128], [7.738, 4.553, 13.781], [3.524, 4.917, 7.774], [3.116, 3.634, 6.83], [9.561, 7.845, 9.864], [4.098, 6.416, 5.283], [3.586, 10.284, 10.968], [0.769, 2.7, 5.853], [0.538, 8.025, 10.573], [2.774, 8.664, 6.253], [2.64, 6.227, 7.416], [7.298, 1.552, 9.941], [5.498, 5.743, 5.915], [0.597, 4.188, 9.923], [1.29, 6.825, 5.327], [4.812, 10.078, 5.847], [1.739, 8.777, 9.764], [3.26, 5.579, 13.074], [10.149, 4.516, 12.343], [4.298, 8.039, 9.922], [6.309, 0.128, 6.041], [5.06, 5.32, 7.421], [3.152, 2.318, 10.809], [4.065, 6.652, 12.166], [3.604, 4.403, 9.317], [6.863, 2.955, 7.484], [2.055, 2.389, 6.81], [5.008, 2.103, 8.89], [7.008, 1.373, 14.828], [10.346, 6.828, 7.668], [1.585, 2.335, 8.368], [8.13, 5.674, 8.762], [0.123, 10.131, 14.186], [7.001, 2.715, 11.037], [4.193, 4.6, 13.898], [6.619, 6.899, 5.859], [8.045, 1.289, 13.642], [10.3, 1.703, 10.247], [6.277, 8.156, 11.8], [3.594, 10.123, 8.282], [2.75, 7.057, 6.022], [8.24, 6.133, 11.568], [5.959, 6.028, 10.326], [5.496, 3.342, 11.052], [6.418, 1.572, 5.282], [9.166, 7.465, 5.427], [0.026, 0.869, 16.238], [3.431, 10.082, 6.675], [10.021, 4.987, 5.916], [7.791, 7.989, 6.141], [2.642, 0.963, 6.312], [6.151, 4.342, 5.307], [6.517, 0.387, 7.626], [5.148, 7.259, 11.085], [0.055, 8.922, 11.822], [3.309, 9.32, 9.702], [4.281, 3.067, 9.964], [9.66, 3.036, 7.837], [7.464, 5.47, 10.255], [9.029, 7.041, 8.588], [10.364, 6.546, 6.057], [6.956, 3.012, 5.851], [6.589, 1.735, 8.511], [8.534, 3.008, 5.454], [9.867, 3.431, 6.262], [9.566, 1.702, 14.139], [3.448, 1.128, 11.898], [7.341, 9.453, 5.588], [5.871, 7.424, 23.712], [8.264, 9.173, 21.705], [3.064, 0.423, 23.66], [5.607, 4.014, 18.016], [5.542, 2.174, 21.901], [9.681, 0.42, 22.19], [5.871, 0.424, 23.713], [3.014, 9.175, 21.703], [0.169, 7.675, 18.364], [1.594, 4.646, 18.763], [4.09, 3.857, 20.015], [3.011, 2.184, 19.407], [10.364, 3.802, 18.233], [7.015, 9.173, 23.29], [6.968, 7.434, 19.759], [7.629, 2.027, 19.647], [4.429, 7.424, 22.186], [4.176, 8.951, 17.936], [3.006, 9.091, 19.552], [4.391, 5.764, 18.078], [6.963, 5.704, 17.918], [5.542, 5.673, 21.9], [3.013, 2.175, 21.703], [0.622, 0.42, 23.716], [3.013, 5.677, 21.703], [9.579, 5.935, 18.066], [8.312, 3.924, 23.664], [8.156, 5.729, 19.605], [1.767, 5.671, 23.291], [5.871, 3.925, 23.714], [0.292, 9.172, 21.903], [6.82, 0.314, 20.106], [7.016, 5.673, 23.291], [1.767, 2.171, 23.29], [6.67, 9.316, 17.998], [7.016, 2.172, 23.291], [0.621, 3.922, 23.718], [3.062, 3.923, 23.659], [9.538, 4.116, 16.36], [4.272, 7.454, 20.053], [8.263, 2.175, 21.706], [5.636, 7.447, 18.201], [6.105, 7.327, 16.166], [3.063, 7.424, 23.662], [9.679, 7.421, 22.191], [4.43, 3.924, 22.186], [6.033, 1.948, 18.166], [9.481, 4.089, 20.015], [6.889, 3.963, 19.658], [3.04, 5.678, 19.564], [0.291, 5.671, 21.904], [3.804, 0.438, 20.074], [1.804, 7.309, 19.46], [9.349, 9.164, 17.994], [0.291, 2.172, 21.906], [5.299, 0.081, 17.225], [3.626, 3.231, 17.532], [1.097, 2.079, 18.847], [0.623, 7.421, 23.715], [1.768, 9.17, 23.29], [9.679, 3.921, 22.191], [9.518, 7.488, 20.065], [8.312, 7.424, 23.665], [8.313, 0.422, 23.663], [5.492, 9.579, 15.557], [7.967, 9.268, 19.62], [4.431, 0.425, 22.188], [10.376, 0.512, 18.188], [5.542, 9.174, 21.9], [9.412, 0.35, 20.048], [8.263, 5.676, 21.706], [9.022, 2.134, 18.203], [8.333, 0.032, 12.648], [8.08, 5.434, 15.911], [5.55, 2.936, 14.234], [9.258, 6.568, 13.869], [1.731, 6.825, 15.308], [7.374, 8.499, 14.593], [0.159, 0.603, 12.152], [2.081, 1.014, 12.745], [8.227, 8.349, 12.743], [2.22, 4.719, 12.176], [4.686, 1.46, 12.847], [6.295, 4.018, 16.116], [7.872, 3.941, 10.502], [7.434, 2.346, 12.526], [2.327, 6.462, 14.234], [1.154, 7.176, 16.362], [3.35, 0.963, 17.654], [1.299, 9.602, 18.634], [4.446, 1.728, 15.792], [6.282, 8.479, 15.44], [3.715, 2.043, 16.872], [10.274, 0.683, 14.941]]}, "structure_after_r2SCAN": {"cell_angstrom": [10.5, 10.5, 29.0], "elements": "Si Si O O Si O Si O O O O O Si O O O Si O O O O Si O O Si O O O O O Si O O O O O O Si O O Si O O O Si O O O O O O Si O Si O O O Si O Si Si O Si Si Si Si Si O Si O Si O O O O Hf O Hf O O Hf O O Hf Hf Hf O Hf Hf O Hf O O O O O O O O Hf Hf O O O Hf Hf O Hf O O O O O Hf O O Hf Hf O O O Hf O O O O O Hf O O O Hf Hf O O O O Hf Hf Hf O O O O O Ce Ce O B O Ce O Ce O O O O O O O O O O B B B", "tags": "1110110010101001010011110011100110001110111001110010000001111010000001102221222211111211211112222121222122122211211222111121112111222122112121211111111111111111111111", "positions_angstrom": [[8.809, 5.368, 12.859], [0.826, 4.965, 11.297], [0.938, 6.542, 10.956], [8.092, 8.083, 7.749], [0.209, 2.78, 9.117], [7.63, 4.629, 13.663], [3.524, 4.917, 7.774], [3.116, 3.634, 6.83], [9.548, 7.877, 9.849], [4.098, 6.416, 5.283], [3.551, 10.238, 10.959], [0.769, 2.7, 5.853], [0.523, 8.038, 10.559], [2.774, 8.664, 6.253], [2.64, 6.227, 7.416], [7.287, 1.546, 9.943], [5.498, 5.743, 5.915], [0.562, 4.181, 9.912], [1.29, 6.825, 5.327], [4.812, 10.078, 5.847], [1.704, 8.795, 9.729], [3.22, 5.587, 13.019], [10.113, 4.573, 12.325], [4.257, 8.01, 9.853], [6.309, 0.128, 6.041], [5.06, 5.32, 7.421], [3.151, 2.282, 10.783], [4.023, 6.659, 12.109], [3.588, 4.4, 9.315], [6.863, 2.955, 7.484], [2.055, 2.389, 6.81], [5.008, 2.109, 8.882], [7.035, 1.397, 14.794], [10.346, 6.828, 7.668], [1.585, 2.335, 8.368], [8.13, 5.674, 8.762], [0.113, 10.163, 14.174], [6.982, 2.728, 11.015], [4.159, 4.624, 13.848], [6.619, 6.899, 5.859], [8.052, 1.317, 13.595], [10.286, 1.688, 10.221], [6.224, 8.171, 11.718], [3.594, 10.123, 8.282], [2.75, 7.057, 6.022], [8.214, 6.175, 11.506], [5.923, 6.015, 10.284], [5.48, 3.356, 11.046], [6.418, 1.572, 5.282], [9.166, 7.465, 5.427], [0.02, 1.019, 16.149], [3.431, 10.082, 6.675], [10.021, 4.987, 5.916], [7.791, 7.989, 6.141], [2.642, 0.963, 6.312], [6.151, 4.342, 5.307], [6.517, 0.387, 7.626], [5.103, 7.246, 11.024], [0.047, 8.907, 11.826], [3.282, 9.302, 9.676], [4.27, 3.063, 9.955], [9.66, 3.036, 7.837], [7.432, 5.473, 10.227], [9.029, 7.041, 8.588], [10.364, 6.546, 6.057], [6.956, 3.012, 5.851], [6.589, 1.735, 8.511], [8.534, 3.008, 5.454], [9.867, 3.431, 6.262], [9.588, 1.749, 14.026], [3.461, 1.094, 11.873], [7.341, 9.453, 5.588], [5.643, 7.499, 23.532], [8.036, 9.248, 21.524], [2.836, 0.498, 23.479], [5.394, 4.088, 17.87], [5.314, 2.249, 21.721], [9.452, 0.495, 22.01], [5.643, 0.499, 23.532], [2.786, 9.249, 21.522], [-0.041, 7.76, 18.207], [1.397, 4.717, 18.558], [3.89, 3.932, 19.821], [2.818, 2.25, 19.22], [10.172, 3.86, 18.063], [6.787, 9.248, 23.109], [6.751, 7.504, 19.586], [7.42, 2.087, 19.477], [4.201, 7.498, 22.005], [3.959, 9.016, 17.746], [2.798, 9.158, 19.378], [4.176, 5.833, 17.892], [6.74, 5.776, 17.761], [5.314, 5.748, 21.72], [2.785, 2.25, 21.523], [0.394, 0.495, 23.535], [2.785, 5.752, 21.523], [9.351, 6.021, 17.879], [8.084, 3.999, 23.484], [7.947, 5.801, 19.434], [1.539, 5.746, 23.11], [5.643, 4.0, 23.534], [0.064, 9.247, 21.722], [6.604, 0.378, 19.923], [6.788, 5.748, 23.11], [1.538, 2.246, 23.11], [6.456, 9.373, 17.82], [6.788, 2.247, 23.11], [0.393, 3.996, 23.538], [2.834, 3.998, 23.478], [9.375, 4.204, 16.188], [4.064, 7.524, 19.863], [8.035, 2.249, 21.526], [5.418, 7.513, 18.038], [5.931, 7.382, 15.988], [2.835, 7.499, 23.481], [9.451, 7.496, 22.01], [4.202, 3.999, 22.006], [5.794, 2.011, 18.022], [9.279, 4.17, 19.831], [6.684, 4.031, 19.491], [2.827, 5.748, 19.379], [0.063, 5.746, 21.723], [3.604, 0.505, 19.879], [1.598, 7.376, 19.278], [9.142, 9.256, 17.811], [0.063, 2.247, 21.725], [5.079, 0.137, 17.062], [3.435, 3.299, 17.334], [0.892, 2.154, 18.729], [0.395, 7.496, 23.535], [1.54, 9.245, 23.109], [9.451, 3.996, 22.011], [9.307, 7.569, 19.882], [8.084, 7.499, 23.484], [8.084, 0.497, 23.482], [5.352, 9.643, 15.386], [7.749, 9.336, 19.442], [4.203, 0.5, 22.007], [10.183, 0.587, 18.059], [5.313, 9.249, 21.719], [9.182, 0.434, 19.88], [8.035, 5.75, 21.525], [8.816, 2.199, 18.027], [8.337, 0.053, 12.611], [7.903, 5.539, 15.8], [5.527, 2.949, 14.144], [9.182, 6.623, 13.816], [1.62, 6.853, 15.178], [7.273, 8.561, 14.493], [0.187, 0.597, 12.124], [2.104, 1.025, 12.741], [8.161, 8.377, 12.665], [2.192, 4.704, 12.126], [4.742, 1.405, 12.763], [6.171, 4.054, 15.988], [7.852, 3.95, 10.479], [7.438, 2.366, 12.491], [2.258, 6.485, 14.129], [1.009, 7.208, 16.209], [3.12, 1.034, 17.453], [1.08, 9.668, 18.499], [4.304, 1.781, 15.632], [6.139, 8.546, 15.292], [3.53, 2.106, 16.686], [10.28, 0.758, 14.872]]}, "run_times": ["melt and quench of 2 cells with the learned potential PET-MAD, 64 runs (166 atoms): 3,548 to 6,232 s each on 4 vCPUs (AMD EPYC, Intel Xeon).", "r²SCAN relaxation, 127 runs (166 atoms): 503 to 9,206 s each on 16 vCPUs (AMD EPYC, Intel Xeon).", "HSE06 single point, 4 runs (166 atoms): 653 to 1,732 s each on 16 vCPUs (AMD EPYC, Intel Xeon)."]}